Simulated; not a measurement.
{"formula": "CdGeP2", "space_group": "I-42d", "property": "point defect", "of": {"defect": "Al on Ge's site"}, "method": {"name": "HSE06 supercell at one k-point, with the atoms held where r²SCAN left them after a search in PBEsol, and corrected for its size", "program": "VASP 6.6.1, with our DFT code for the band gap and the permittivities, and pydefect 0.10.1 for the correction", "known_error": "Only two deep acceptors' levels were checked, which were 0.06 and 0.13 eV deeper than measured."}, "notes": ["Charges from +1 to −1 were calculated, in a supercell of 48 atoms whose images lie 10.6 Å apart. There, at one mean-value k-point, away from Γ, VASP relaxed eight defect structures with PBEsol, and then, with r²SCAN, the best at each charge that the defect held. A relaxation stops, often at its first step in the second functional, once it is predicted to gain under 4 meV more in the first or 8 meV in the second, and that gain is counted. One that runs out of steps may have up to 50 meV left. The size correction (after Kumagai and Oba) uses a static permittivity of 13.2 to 13.3 by axis.", "Only the nearest neighbours are listed, so longer bonds may be left out.", "A shallow level's depth isn't the hybrid's own, since the model takes its mass and permittivity from the study in r²SCAN.", "The remaining notes are on the crystal's structure and ground state.", "The gap in r²SCAN is typically 20 to 30% too narrow, by our tests."], "structure": {"cell": {"a": 5.76, "c": 10.828}, "sites": [["Cd", "4a", 0, 0, 0], ["Ge", "4b", 0, 0, 0.5], ["P", "8d", 0.2834, 0.25, 0.125]], "relaxed_in": "r²SCAN", "starting_structure": "a measured one from the Crystallography Open Database"}, "values": {"host_band_gap_eV": 1.67, "stable_charges": [0, -1], "transition_levels": [{"charges": "0/-1", "above_valence_band_eV": 0.02, "below_conduction_band_eV": 1.65, "kind": "shallow acceptor"}]}, "ground_state": {"method": "r²SCAN", "program": "our DFT code", "energy_above_hull_meV_per_atom": 0, "magnetic_order": "none"}, "notes_on_the_results": {"notes": ["VASP then ran HSE06 on two of the defect's structures and on the perfect cell, with the atoms held. Those are the states that were stable in r²SCAN or might become so, and the hybrid hasn't tested any other charge. The valence-band top is the perfect cell's highest level, moved by r²SCAN's step from its k-point to the true top, and the gap of 1.7 eV is HSE06's by our DFT code.", "As the Fermi level rises through the gap, the defect's charge goes from 0 to −1. (0/−1) is shallow: no deeper state of its hole was found, and a hydrogen-like model with a calculated band mass of 0.31 free-electron masses binds it by roughly 0.024 eV. No positive state was found to be stable in the gap.", "Counting from the valence-band top, the study from r²SCAN's energies, in the same gap, has (0/−1) shallow, about 0.024 eV from the valence-band top by a hydrogen-like model.", "At a charge of −1, it has 4 P at 2.34 Å, where Ge had 4 P at 2.34 Å."]}, "run_times": {"this_property": ["Our DFT code, r²SCAN single point (8 atoms, 75 k-points): 7 s on 4 vCPUs (Intel Xeon).", "Our DFT code, HSE06 single point with band energies (8 atoms, 75 k-points, bands at 3 k-points): 31 s on 16 vCPUs (AMD EPYC).", "Our DFT code, r²SCAN single point with band energies (8 atoms, 5×5×5 k-mesh, bands at 4 k-points): 11 s on 4 vCPUs (Intel Xeon).", "Our DFT code, r²SCAN DFPT Γ-point phonons, permittivity and Born charges with their ground state (8 atoms, 147 k-points, 256-point k-mesh for the field's response in a reduced basis): 2.2 min on 16 vCPUs (AMD EPYC).", "Our DFT code, r²SCAN DFPT permittivity and Born charges with their ground state (8 atoms, 600 k-points, 1,152-point non-uniform k-mesh for the field's response in a reduced basis): 15 min on 16 vCPUs (Intel Xeon).", "pydefect, finite-size charge corrections, 8 runs: 2 to 3 s each on 4 vCPUs (Intel Xeon), summing to 19 s.", "Its runs, timed or not, include those on the perfect crystal, and the semilocal search for the defect's structures."]}}